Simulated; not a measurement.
{"formula": "HoCrTeO6", "space_group": "P-31c", "property": "magnetic ground state among collinear orders", "method": {"name": "r²SCAN+U (U = 1 eV on Cr)", "program": "our DFT code", "known_error": "On oxides and halides with a U in our tests, it told rightly whether a magnet has a net moment or is an antiferromagnet in 158 of 184, missed measured ordered moments by 0.3 μB on average, and gave an order to 10 of 11 that really have none. Its competing phases and elements may have used one too. Put on one zero, their energies agreed within 0.13 meV per atom in nine of ten, but about one magnetic run in fifty ended in another state."}, "notes": ["The moments are spins alone, and a site's is that within a sphere whose radius is about 0.4 of its atom's shortest bond.", "The values with spin–orbit coupling rest on a further run, with no atom moved and the spins started along c. All the others leave it out. That run, and the one without it on the same k-points, are VASP's in r²SCAN+U, since our DFT code can't add it with our PAW files that hold 4f electrons in the core. VASP's hold them there too.", "Ho is calculated as trivalent, with its 4f electrons held in the core, so their moment and levels are left out. Its PAW file is pslibrary's, regenerated with an added f projector that was set by agreement with VASP.", "In our tests on oxides, the gap in r²SCAN with a U missed measured ones by 0.5 eV on average, and was about as often too wide as too narrow.", "The ground state's values with spin–orbit coupling are our DFT code's without it, plus the changes that VASP finds in r²SCAN+U, since our DFT code can't add it with our PAW files that hold 4f electrons in the core.", "The nearest spins form triangles, whose three spins can't all be opposed. So a non-collinear order, which this search leaves out, may be lower."], "caution": "Some of these results are doubtful; see the notes after them.", "values": {"magnetic_order_without_4f_moments": "antiferromagnetic", "kind_of_order_is_decided_in_this_method": true, "net_moment_without_4f_moments_μB_per_formula_unit": 0.0, "site_moments_without_4f_moments_μB": {"Cr": [2.42, -2.42]}, "with_spin_orbit": {"sizes_of_spin_moments_without_4f_moments_μB": {"Cr": 2.43}}, "without_it_on_the_same_k_points": {"sizes_of_spin_moments_without_4f_moments_μB": {"Cr": 2.43}}, "list_of_orders": [{"order": "the ground state's order (spins opposed in 2/3 of the Cr–Cr pairs at 5.11 Å and 1/3 at 5.66 Å)", "energy_meV_per_magnetic_atom": -5.5}, {"order": "spins opposed in 2/3 of the Cr–Cr pairs at 5.11 Å and half at 5.66 Å", "energy_meV_per_magnetic_atom": -5.5}, {"order": "spins opposed in 2/3 of the Cr–Cr pairs at 5.11 Å and 2/3 at 5.66 Å", "energy_meV_per_magnetic_atom": -5.4}, {"order": "parallel spins", "energy_meV_per_magnetic_atom": 0}]}, "structure": {"cell": {"a": 5.113, "c": 9.656}, "sites": [["Ho", "2b", 0, 0, 0], ["Cr", "2c", "1/3", "2/3", 0.25], ["Te", "2d", "2/3", "1/3", 0.25], ["O", "12i", 0.009, 0.3642, 0.6395]], "relaxed_in": "r²SCAN+U (U = 1 eV on Cr)", "starting_structure": "a calculated one from the Materials Project"}, "ground_state": {"method": "r²SCAN+U", "program": "our DFT code", "energy_above_hull_meV_per_atom": 0}, "notes_on_the_results": {"notes": ["By their coarse meshes of k-points, the list's energies can be several meV off.", "Learned potentials relaxed some other structures of this formula and put them higher, and DFT didn't calculate them, so one may still be lower.", "Spins are opposed in 2/3 of the Cr–Cr pairs at 5.11 Å and in 1/3 at 5.66 Å. The spins form (100) layers 1.5 to 3.0 Å apart, two up and two down.", "This is the lowest state found from seven collinear starts. The list's distances and energies, per Cr, are from rougher runs with fewer k-points, on the structure relaxed from parallel spins. With the full k-points, and relaxed only where that promised a gain, this state lies 5.5 meV per Cr below parallel spins. Relaxing this order promised next to no gain, so its structure is the one to which the parallel start relaxed. The list leaves out further states, from +0.1 up."]}}